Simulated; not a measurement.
{"formula": "Ti6PtSb2", "space_group": "P-62m", "property": "optical response and colour of a metal", "method": {"name": "r²SCAN", "program": "dft", "known_error": "In our tests on 21 metals, its reflectance near 633 nm missed the measured one by 4 percentage points in the median, but by 19 to 28 in copper, TiN and AuAl₂, and in an earlier test by 38 in VN."}, "notes": ["The spectrum is that of independent particles, without local fields or spin–orbit coupling. The free electrons' damping isn't calculated, but taken as 0.1 eV. The transitions between bands are smeared by 0.1 eV, and their lifetimes, which would smooth peaks and dips, are left out.", "A reflectance is a flat surface's at normal incidence, and the colour is that of its mirror reflection in daylight. They and ε are means over polarisations. The film is free-standing and has that mean ε, and the sunlight is AM1.5G. The sphere is far smaller than the wavelength, and a value for a range is a mean over photon energy. The dip is the lowest clear local minimum from 390 to 750 nm, and its place is only rough.", "The lowest plasmon is taken as the first energy at which ε₁ rises through zero with an ε₂ under 2, or under 5 if that zero is sharp. The strongest peak of energy loss can lie far higher. Over 8 eV ε₁ often grazes zero, so the plasmon can be many eV wide, and another zero could have counted. Its energy hasn't been tested against measurement."], "structure": {"cell": {"a": 7.347, "c": 3.481}, "sites": [["Ti", "3f", 0.4012, 0, 0], ["Ti", "3g", 0.7472, 0, 0.5], ["Pt", "1a", 0, 0, 0], ["Sb", "2d", "1/3", "2/3", 0.5]], "relaxed_in": "r²SCAN", "starting_structure": "a calculated one from the Alexandria database"}, "values": {"unscreened_plasma_energy_of_free_electrons_eV": 2.97, "least_unscreened_plasma_energy_over_polarisations_eV": 1.59, "polarisation_of_plasmon_and_onset": "along c", "lowest_plasmon_eV": 16.9, "interband_onset_eV": null, "reflectance_percent": {"450 nm": 49, "550 nm": 51, "633 nm": 57, "650 nm": 58}, "permittivity_at_633_nm": {"ε1": -2.1, "ε2": 22}, "dip_in_reflectance": {"wavelength_nm": 450, "reflectance_percent": 49}, "interband_ε2": {"0.5 eV": 52, "0.75 eV": 41, "1 eV": 38, "1.25 eV": 37, "1.5 eV": 31, "2 eV": 21, "3 eV": 19, "5 eV": 9.6}, "plasmonic_quality_−ε1/ε2_at_633_nm": 0.09, "colour_CIELAB": {"L*": 77, "a*": 4, "b*": 3, "C*": 5}, "sunlight_absorbed_by_an_opaque_piece_percent": 43, "daylight_through_a_10_nm_film_percent": 25, "width_of_hyperbolic_range_eV": 0.0, "absorption_of_a_small_sphere_in_water_um2_per_um3": {"400 to 700 nm": 14, "700 to 1350 nm": 4.2}, "mean_interband_ε2_from_800_to_2500_nm": 39}, "ground_state": {"method": "r²SCAN", "program": "dft", "energy_above_hull_meV_per_atom": 29, "magnetic_order": "none"}, "notes_on_the_results": {"notes": ["The free electrons' plasma energy is 2.97 eV (1.6 across c and 4.6 along c). The plasmon is given for light polarised along c, where the crystal conducts best. That polarisation's ε₁ first rises through zero at 1.01 eV, but with an ε₂ of 30 that is too damped to count as a plasmon. The lowest zero that is sharp, or has little loss, is the plasmon at 16.90 eV.", "Up to 8 eV, the mean ε₂ of the transitions between bands has a local peak of 9.4 at 5.8 eV. For light polarised along c, the ε₂ of the transitions between bands is already over 1 at 0.3 eV, the lowest energy that is looked at, so no onset is given. A clear window, in which it stays under 1 just above the plasmon, is looked for only where the plasmon lies under 5 eV.", "Between 0.5 and 5 eV, a small sphere of it in water absorbs with its most prominent peak at 4.22 eV, where its cross-section for each volume is 57 μm² per μm³ and ε is −1.3 + 7.2i for the polarisation that absorbs most. The sphere's plasmon needs ε₁ near −3.5 and a small ε₂.", "From 2.18 eV to 2.98 eV, ε₁ is negative for one polarisation and positive for another, and that is the widest of several such stretches. But to count as hyperbolic it has to be larger in size than ε₂ in both, and no such range is 0.05 eV wide. Within that stretch it comes nearest at 2.56 eV, where ε is 2.7 + 17i across c and −1.8 + 15i along c."]}, "run_times": {"this_property": ["r²SCAN single point with independent-particle optics (9 atoms, 468 k-points, 145 bands, k·p interpolation between the k-points): 1.8 min on 4 vCPUs (AMD EPYC)."]}}